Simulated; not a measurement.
{"formula": "Ni2CoTeO6", "space_group": "R3", "property": "orbital make-up of the electronic states", "method": {"name": "r²SCAN+U (U = 2.4 eV on Ni and 2.3 eV on Co), with Löwdin's projections of the states", "program": "our DFT code", "known_error": "In our tests on eleven compounds of Cr to Ni, VASP's U, which acts on other orbitals than our DFT code's, gave the d states 1 to 9 points more of the valence edge, in one made the lowest empty state another band's, and moved the d states' centre up by up to 0.4 eV and the anion's p down by up to 0.6 in the five where those were compared, while another choice of orbitals often changes a share by 10 to 60% of itself."}, "notes": ["Our DFT code projects the states on free atoms' orbitals, made orthogonal by Löwdin's method, and our own script averages over energy, so counts and shares are approximate.", "A shell's centre is the mean energy of the middle 80% of its filled states, over all its element's atoms, and its marks are the means around their 10% and 90% points. Its count includes its share of the bonds, so a formally empty shell has one too.", "What a shell has below the lowest energy that is counted, as in the 2s bands of N, O and F, is left out, so its count can be short.", "Energies are from the valence-band top, and states are counted down to −12 eV, or −17 for Te 5s. A shell may have gaps between its marks, so its centre is a mean and needn't be a level. Weight in a distant band can pull a mark far out, and the centre too.", "The U lowers the filled states of the shell that it acts on and raises the empty ones, so these figures depend on its size.", "The shares of the highest filled and the lowest empty state are means over any states that are degenerate with them. Those within 0.3 eV can differ, since a flatter band nearby can outweigh that state.", "These states are calculated without spin–orbit coupling, which would split Te 5p.", "The remaining notes are on the crystal's structure and ground state.", "In our tests on oxides, the gap in r²SCAN with a U missed measured ones by 0.5 eV on average, and was about as often too wide as too narrow.", "r²SCAN+U can choose the wrong magnetic order, or give one to a crystal that really has none."], "caution": "Some of these results are doubtful; see the notes after them.", "values": {"filled_shells": {"Ni 3d": {"electrons_per_atom": 8.2, "centre_eV": -2.69, "lower_mark_eV": -5.3, "upper_mark_eV": -1.0}, "Co 3d": {"electrons_per_atom": 7.2, "centre_eV": -2.49, "lower_mark_eV": -5.2, "upper_mark_eV": -0.3}, "Te 5s": {"electrons_per_atom": 0.7, "centre_eV": -10.21, "lower_mark_eV": -10.5, "upper_mark_eV": -6.5}, "Te 5p": {"electrons_per_atom": 1.2, "centre_eV": -6.18, "lower_mark_eV": -7.0, "upper_mark_eV": -2.9}, "O 2p": {"electrons_per_atom": 5.1, "centre_eV": -3.39, "lower_mark_eV": -6.5, "upper_mark_eV": -0.8}}, "shares_within_0.3_eV_of_the_valence_band_top_percent": {"O 2p": 46, "Co 3d": 36, "Ni 3d": 15, "the rest": 2}, "shares_within_0.3_eV_of_the_conduction_band_bottom_percent": {"O 2p": 29, "Te 5s": 22, "Ni 3d": 2, "Co 3d": 1, "Te 5p": 1, "the rest": 45}, "shares_of_the_highest_filled_state_percent": {"O 2p": 45, "Co 3d": 40, "Ni 3d": 13, "the rest": 2}, "shares_of_the_lowest_empty_state_percent": {"O 2p": 25, "Te 5s": 21, "Ni 3d": 1, "Te 5p": 1, "the rest": 51}}, "structure": {"cell": {"a": 5.141, "c": 13.855}, "sites": [["Ni", "3a", 0, 0, 0], ["Ni", "3a", 0, 0, 0.4914], ["Co", "3a", 0, 0, 0.2054], ["Te", "3a", 0, 0, 0.6925], ["O", "9b", 0.0029, 0.7087, 0.6014], ["O", "9b", 0.028, 0.3372, 0.7619]], "relaxed_in": "r²SCAN+U (U = 2.4 eV on Ni and 2.3 eV on Co)", "starting_structure": "a calculated one from the Alexandria database"}, "ground_state": {"method": "r²SCAN+U", "program": "our DFT code", "energy_above_hull_meV_per_atom": 0, "magnetic_order": "antiferromagnetic"}, "notes_on_the_results": {"notes": ["The rest of the states lies in shells that aren't named, such as most elements' outer s, or in no orbital, as between the atoms. At the conduction-band bottom it is so large that the named shells are a poor description. Most metals' empty p shells aren't projected on, so their neighbours' counts and shares take in part of that weight.", "The remaining notes are on the crystal's structure and ground state.", "The electrons with a U may settle in several states, and this is the lowest that a search found in this cell."]}, "run_times": {"this_property": ["Our DFT code, r²SCAN+U single point with density of states (20 atoms, 6×6×6 k-mesh, 13×13×13 k-mesh for the density of states, spin-polarised): 2.1 min on 16 vCPUs (AMD EPYC)."]}}